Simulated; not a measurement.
{"property": "core-level binding energies and their shifts (XPS)", "surface": "β-Si₃N₄(0001) with 6.0 F and 6.0 NH per nm²", "species": "AlMe2(OiPr) (isopropoxodimethylaluminium), adsorbed whole. Its Al is bonded to 1 F of the surface. It accepts 1 hydrogen bond.", "structure_from": "r²SCAN+rVV10 in our DFT code relaxed it, after a search with a learned potential. It's the lowest structure found in which the adsorbate stays whole, but the search also met a lower product of a reaction. In that functional it lies at -0.97 eV from the clean slab and the free adsorbate.", "series": ["Core levels after adsorption of compounds of Al on β-Si₃N₄(0001) with 6.0 F and 6.0 NH per nm², changing the ligands", "Core levels after adsorption of AlMe2(OiPr) on β-Si₃N₄(0001), changing how the surface is ended"], "slab": "The slab was cut from the bulk crystal, with five atomic planes. Its lowest layers are held at the bulk's places, and their cut bonds are capped with H. Its top was annealed with the learned potential PET-MAD-S 1.6, and r²SCAN+rVV10 then chose among several forms. Here its cell has 45 Si, 60 N, 40 H, 9 F, Al, 5 C and O in all, on 1.50 nm², which makes 0.67 of the added species per nm². The crystal's own narrow channels run straight through the slab, to its held back. Its lowest empty level lies at its back.", "definition": "A binding energy is the energy that takes one electron out of that atom's core shell, with the other electrons relaxed and the nuclei held, as in the main line of an X-ray photoelectron spectrum (XPS). It counts from the clean face's vacuum level, with the substrate's own lines held where they are on the clean face, as spectra are aligned in practice. A measured spectrum counts from the sample's Fermi level, and so lies several eV lower, so it's the distances between the lines here, the substrate's included, that compare with one. A shift is this line less the other, so that a positive one is a higher binding energy. Its initial-state part is the change in the depth of the shell's Kohn–Sham level without a hole, and its final-state part is the rest, which is negative where the hole is better screened. Satellites, multiplets and vibrations are left out.", "method": "Plane-wave PAW DFT in VASP 6.6.1, in r²SCAN, HSE06 and PBEsol, all on that one structure, with a cutoff of 450 eV, real-space projectors, Gaussian smearing of 0.05 eV, the Γ point, and the Coulomb kernel cut off across the vacuum. The PAW files are Si_GW, N_GW, H, F, Al_GW, C and O. Each energy is the difference of two self-consistent total energies, with and without the hole (ΔSCF). The hole is spherical and has no spin, and the rest of the core is frozen. The runs have no spin. The electron leaves the slab. Our own classical correction turns the thin slab, with a hole in every cell, into a thick solid with one hole. It treats the hole as a charge in a layered dielectric (after Komsa and Pasquarello, Phys. Rev. Lett. 110, 095505, 2013), whose permittivity is the slab's own answer to a field in r²SCAN. With a hole the bands' fillings are held, with few or no empty bands, so VASP's warnings of too few bands and of their order are expected. The energy is minimised until a step gains under 3 meV, or for at most 16 steps (twice, if those still gain over 30), in PBEsol from the ground state's orbitals, and then in each other functional from the last one's. That aims at the state which grows out of the ground state, though where the hole pulls an empty level down, electrons can drift into it. Charges are Bader's, from critic2, and count the hole's own. They're only a rough guide to a shift, since a hole makes its atom's basin swell, and the border between two atoms of one element moves easily. So a species' gain of Bader electrons overstates what the hole draws from the slab, most of all where its atom is bonded to the surface. A bond here is a distance within about 0.4 Å of the sum of two covalent radii.", "scale": "The calculation gives only differences, so each functional is made to match one measured line of each element, which no shift depends on: Al 2p3/2 at 72.7 eV from the Fermi level in aluminium (as given by Preobrajenski et al., 2021), with HSE06 made to match r²SCAN on AlCl3 gas instead; O 1s at 539.9 eV in H2O gas (as given by Ozaki et al., 2016); C 1s at 290.84 eV in CH4 gas (as given by Wang and Chong, 2025); F 1s at 694.31 eV in HF gas (as given by Beach, 1985); N 1s at 405.52 eV in NH3 gas (as given by Jana and Herbert, 2023); Si 2p3/2 at 107.1 eV in SiH4 gas (our estimate from the 107.3 eV that Ozaki et al., 2016 give for Si 2p, which we take for the doublet's centre). ", "known_errors": "Our lab check was on OH, water and small molecules on oxides, half of them on TiO₂. r²SCAN missed 14 measured shifts between two lines of one element in one sample by 0.30 eV on average, or 11% of their mean size (HSE06 by 0.31 eV and PBEsol by 0.29 eV), and by 1.1 at most, and had the right sign in 14 of the 14 of 0.2 eV or more. It missed 4 distances between lines of unlike elements by 0.34 eV on average, or 0.16% (HSE06 by 0.26 eV and PBEsol by 0.53 eV), and by 0.5 at most. That met our own marks. It had no case like this one, with such a species on this sort of substrate, so these values' errors may be larger. The scale of Al is set in a metallic crystal, and carries over to other materials less well. On such scales r²SCAN's binding energies of gases were off from measurements by -0.1 to +0.1 eV for Sn, -1.2 to -0.3 eV for Ti, -1.1 to -0.3 eV for Cr, +0.3 to +0.4 eV for Fe and +0.2 to +0.9 eV for Co (at most 0.3%), and no other element was tested. A distance between such a line and another element's has that error too, and shifts between like compounds should be surer. On the molecules by which we chose the PAW files, r²SCAN's shifts differed on average from those of all-electron PySCF, whose whole core relaxes, by 0.15 eV for Al (6%; 6 molecules; 0.09 eV in the final-state part alone), 0.03 eV for O (2%; 8 molecules; 0.05 eV in the final-state part alone), 0.05 eV for C (1%; 10 molecules; 0.03 eV in the final-state part alone), 0.03 eV for F (3%; 8 molecules; 0.01 eV in the final-state part alone), 0.04 eV for N (1%; 8 molecules; 0.02 eV in the final-state part alone) and 0.18 eV for Si (7%; 6 molecules; 0.11 eV in the final-state part alone). In tests on a few insulators and semiconductors, a line moved by 0.03 eV on average and 0.16 at most with the holes twice as far apart, at the same coverage (21 holes, in PBEsol); by 0.03 eV on average and 0.10 at most with a thicker slab (9 holes, in PBEsol); by 0.01 eV on average and 0.08 at most with a finer k-mesh (15 holes, in PBEsol); by 0.03 eV on average and 0.13 at most with a cutoff of 600 eV and exact projectors (9 holes, in r²SCAN). Between our thin slabs of one compound, the distance of the substrate's own lines from each other varies by up to about 0.4 eV (0.7 in SrTiO₃). No shift of a surface species from a free molecule was checked against measurements, and such a one also has the error of the face's vacuum level. The lines are for this coverage, and include the field of the species in the other cells. In three PBEsol tests outside metals, a quarter of the coverage moved a line by 0.14 to 0.37 eV, or 14 to 27% of the species' change to the vacuum level. A line also depends on its structure: bonds 0.02 Å shorter moved one molecule's Hf 4f by 0.22 eV.", "substrate": {"about": "Its own lines are of a hole on one atom near the clean slab's middle, which is only 4 Å under its outermost atoms, moved by their initial-state shifts to the mean of that element's atoms there.", "binding_energy_eV": {"Si 2p3/2": {"r²SCAN": 106.79, "HSE06": 106.86, "PBEsol": 106.63}, "N 1s": {"r²SCAN": 402.71, "HSE06": 402.8, "PBEsol": 402.81}}, "standard_deviation_of_those_atoms'_levels_in_r²SCAN_eV": {"Si": 0.01, "N": 0.11}, "electronic_permittivity_in_the_slab's_middle_in_r²SCAN": 4.0, "change_of_the_vacuum_level_from_the_clean_face's_in_r²SCAN_eV": 0.11}, "lines": [{"line": "Al 2p3/2", "atom": "Al1", "which_is": "Al in AlMe2(OiPr), bonded to O and 2 C, and to F of the surface", "atoms_like_it_with_itself": 1, "bond_lengths_ang": {"O": [1.74], "C": [1.95, 1.96], "surface F": [1.98]}, "height_over_the_clean_face's_outermost_heavy_atom_ang": 1.9, "binding_energy_eV": {"r²SCAN": 78.48, "HSE06": 78.44, "PBEsol": 78.37}, "shifts": [{"from": "free AlMe2(OiPr)'s Al bonded to O and 2 C", "eV": {"r²SCAN": -0.96, "HSE06": -0.99, "PBEsol": -1.0}, "initial-state_part_in_r²SCAN_eV": -0.11, "final-state_part_in_r²SCAN_eV": -0.85}], "in_r²SCAN": {"bader_charge_without_and_with_the_hole_e": [2.35, 2.56], "species'_gain_of_bader_electrons_with_the_hole": 0.09, "correction_for_the_hole's_images_already_included_eV": 2.44}}, {"line": "O 1s", "atom": "O2", "which_is": "O in AlMe2(OiPr), bonded to C and Al", "atoms_like_it_with_itself": 1, "bond_lengths_ang": {"C": [1.42], "Al": [1.74]}, "hydrogen_bonds": ["accepted from N, 1.91 Å from the H"], "height_over_the_clean_face's_outermost_heavy_atom_ang": 1.5, "binding_energy_eV": {"r²SCAN": 535.79, "HSE06": 535.74, "PBEsol": 535.9}, "shifts": [{"from": "free AlMe2(OiPr)'s O bonded to C and Al", "eV": {"r²SCAN": -1.0, "HSE06": -1.0, "PBEsol": -1.02}, "initial-state_part_in_r²SCAN_eV": -0.1, "final-state_part_in_r²SCAN_eV": -0.9}], "in_r²SCAN": {"bader_charge_without_and_with_the_hole_e": [-1.4, -0.79], "species'_gain_of_bader_electrons_with_the_hole": 0.07, "correction_for_the_hole's_images_already_included_eV": 2.42}}, {"line": "C 1s", "atom": "C3", "which_is": "C in AlMe2(OiPr), bonded to 3 H and Al", "atoms_like_it_with_itself": 2, "bond_lengths_ang": {"H": [1.09, 1.09, 1.1], "Al": [1.95]}, "height_over_the_clean_face's_outermost_heavy_atom_ang": 2.6, "binding_energy_eV": {"r²SCAN": 288.38, "HSE06": 288.42, "PBEsol": 288.45}, "shifts": [{"from": "free AlMe2(OiPr)'s C bonded to 3 H and Al", "eV": {"r²SCAN": -1.2, "HSE06": -1.2, "PBEsol": -1.23}, "initial-state_part_in_r²SCAN_eV": -0.37, "final-state_part_in_r²SCAN_eV": -0.83}], "in_r²SCAN": {"bader_charge_without_and_with_the_hole_e": [-0.72, -1.37], "species'_gain_of_bader_electrons_with_the_hole": 0.05, "correction_for_the_hole's_images_already_included_eV": 2.49}}, {"line": "C 1s", "atom": "C4", "which_is": "C in AlMe2(OiPr), bonded to H, O and 2 C", "atoms_like_it_with_itself": 1, "bond_lengths_ang": {"H": [1.1], "O": [1.42], "C": [1.52, 1.52]}, "height_over_the_clean_face's_outermost_heavy_atom_ang": 2.3, "binding_energy_eV": {"r²SCAN": 291.02, "HSE06": 291.06, "PBEsol": 291.04}, "shifts": [{"from": "free AlMe2(OiPr)'s C bonded to H, O and 2 C", "eV": {"r²SCAN": -0.88, "HSE06": -0.88, "PBEsol": -0.9}, "initial-state_part_in_r²SCAN_eV": -0.08, "final-state_part_in_r²SCAN_eV": -0.8}], "in_r²SCAN": {"bader_charge_without_and_with_the_hole_e": [0.66, -0.53], "species'_gain_of_bader_electrons_with_the_hole": 0.06, "correction_for_the_hole's_images_already_included_eV": 2.49}}, {"line": "C 1s", "atom": "C5", "which_is": "C in AlMe2(OiPr), bonded to 3 H and C", "atoms_like_it_with_itself": 2, "bond_lengths_ang": {"H": [1.09, 1.09, 1.09], "C": [1.52]}, "height_over_the_clean_face's_outermost_heavy_atom_ang": 3.1, "binding_energy_eV": {"r²SCAN": 289.51, "HSE06": 289.52, "PBEsol": 289.51}, "shifts": [{"from": "free AlMe2(OiPr)'s C bonded to 3 H and C", "eV": {"r²SCAN": -0.79, "HSE06": -0.78, "PBEsol": -0.81}, "initial-state_part_in_r²SCAN_eV": -0.03, "final-state_part_in_r²SCAN_eV": -0.76}], "in_r²SCAN": {"bader_charge_without_and_with_the_hole_e": [0.1, -1.07], "species'_gain_of_bader_electrons_with_the_hole": 0.05, "correction_for_the_hole's_images_already_included_eV": 2.57}}, {"line": "F 1s", "atom": "F6", "which_is": "surface F bonded to Si, and to Al of the species", "atoms_like_it_with_itself": 1, "bond_lengths_ang": {"Si": [1.64], "species Al": [1.98]}, "height_over_the_clean_face's_outermost_heavy_atom_ang": 0.0, "binding_energy_eV": {"r²SCAN": 692.89, "HSE06": 692.8, "PBEsol": 692.73}, "in_r²SCAN": {"bader_charge_without_and_with_the_hole_e": [-0.9, -0.1], "correction_for_the_hole's_images_already_included_eV": 2.17}}], "agreement_of_the_functionals": {"shifts_whose_sign_they_agree_on": 5, "shifts_whose_sign_they_disagree_on": 0, "their_mean_span": "0.03 eV, or 3% of the shifts' mean size"}, "clean_face's_top_atoms'_binding_energies_in_r²SCAN_eV": ["F bonded to Si, 0.0 Å deep: 691.83"], "structure": {"about": "In Å, with z along the outward normal. The atoms with lines are numbered, and the rest of the species and the slab's nearest atoms follow.", "cell_ang": [[13.158, 0.0, 0.0], [-6.579, 11.395, 0.0], [0.0, 0.0, 23.0]], "atoms": ["Al1 0.00 0.00 0.00", "O2 1.53 0.72 -0.42", "C3 -1.43 1.14 0.69", "C4 2.53 1.33 0.37", "C5 3.25 0.28 1.21", "F6 -0.54 -0.04 -1.90", "C 0.01 -1.93 0.33", "H 0.14 -2.14 1.40", "H 0.82 -2.46 -0.18", "H -0.93 -2.41 0.04", "H -2.42 0.71 0.47", "H -1.40 2.14 0.25", "H -1.39 1.27 1.77", "C 1.94 2.43 1.24", "H 4.08 0.72 1.77", "H 3.64 -0.52 0.58", "H 2.56 -0.17 1.93", "H 3.26 1.77 -0.32", "H 1.40 3.15 0.63", "H 1.25 2.01 1.98", "H 2.73 2.96 1.78", "Si -1.01 0.85 -3.20", "H 2.05 0.64 -2.26", "H 0.09 -2.27 -2.33", "F 4.23 -0.08 -1.88", "F 1.79 3.52 -1.90", "F 1.81 -4.13 -1.88", "N -0.35 2.40 -2.98", "N -0.56 -0.01 -4.60", "N -2.69 0.96 -3.19", "N -0.43 -2.46 -3.18", "F -2.36 -3.88 -1.88", "F -2.36 3.73 -1.87", "N 2.06 1.10 -3.18", "H -3.14 1.24 -2.32", "Si 0.13 -1.60 -4.56", "Si 1.35 2.63 -3.14", "H 3.43 -2.57 -2.32", "F -4.77 -0.32 -1.88", "Si -1.40 -3.85 -3.15"]}, "run_times": ["the ground state of a slab in VASP, in PBEsol and then r²SCAN and then HSE06, with its answer to a field (161 atoms): 3,799 s on 16 vCPUs (AMD EPYC).", "a core hole of a slab in VASP, in PBEsol and then r²SCAN and then HSE06, 6 runs (161 atoms): 755 to 1,161 s each on 16 vCPUs (AMD EPYC, Intel Xeon)."]}